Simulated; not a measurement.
{"formula": "ScF3", "space_group": "Pm-3m", "property": "second-order optical susceptibility", "method": {"name": "the symmetry of the structure as r²SCAN relaxed it, within 0.03 Å", "program": "dft", "known_error": "It is exact for that structure, but the relaxation can lose a weak distortion, and can't find one that the starting structure's symmetry forbids."}, "notes": ["The remaining notes are on the crystal's structure and ground state.", "The gap of a halide in r²SCAN is typically 25 to 35% too narrow, by our tests."], "structure": {"cell": {"a": 4.03}, "sites": [["Sc", "1a", 0, 0, 0], ["F", "3d", 0.5, 0, 0]], "relaxed_in": "r²SCAN", "starting_structure": "a calculated one from the Materials Project"}, "values": {"powder_d_pm_per_V": 0.0, "largest_d_with_pump_and_harmonic_polarised_alike_pm_per_V": 0.0}, "ground_state": {"method": "r²SCAN", "program": "dft", "energy_above_hull_meV_per_atom": 0, "magnetic_order": "none"}, "notes_on_the_results": {"notes": ["It is zero, since the crystal has an inversion centre.", "The remaining notes are on the crystal's structure and ground state.", "The crystal's relaxation began in space group R32 with 4 atoms in the primitive cell, and ended within 0.03 Å of the higher symmetry of space group Pm-3m."]}}